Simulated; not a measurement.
{"material": "amorphous Si₆₆Al₃₄ oxynitride with 60% N", "nominal_atomic_percent": {"Al": 14.12, "N": 35.08, "O": 23.39, "Si": 27.41}, "how_its_cells_were_made": "The learned potential PET-MAD-S 1.6 cooled 6 melts of about 100 atoms (starting temperature 3700 to 4200 K) at 82 to 93 K/ps, with its pressure corrected to DFT's, to 45% of their starting temperature, and then to 300 K in a few ps. VASP, in r²SCAN+rVV10 without spin, then relaxed each glass's atoms and volume at 0 K. Springs kept the hot anions from pairing. So fast a quench leaves more disorder than a real glass has, and the composition may really crystallise or unmix.", "cell": "Number 1 of 6. One cell's values scatter about the glass's.", "atoms_in_the_cell": {"Al": 14, "N": 36, "O": 23, "Si": 28}, "structure": {"method": "A learned potential's quench, last relaxed in r²SCAN+rVV10 by our DFT code.", "cubic_cell_side_angstrom": 10.478, "positions_angstrom": {"Al": [[3.6, 4.51, 3.9], [0.56, 5.02, 2.84], [8.76, 2.72, 3.56], [2.78, 7.65, 10.04], [7.2, 7.69, 5.46], [9.38, 8.1, 3.57], [5.28, 10.1, 4.01], [2.74, 5.43, 1.21], [0.24, 5.21, 9.99], [10.18, 6.41, 5.42], [4.51, 0.16, 8.94], [6.69, 4.43, 8.6], [0.86, 10.18, 0.79], [5.22, 7.93, 7.65]], "N": [[9.33, 1.96, 5.13], [5.42, 9.81, 7.51], [8.43, 10.31, 6.97], [5.97, 1.31, 3.57], [3.0, 10.35, 7.94], [1.48, 6.3, 5.95], [3.23, 3.57, 0.72], [9.66, 9.48, 0.39], [8.01, 2.37, 1.92], [1.57, 1.45, 4.64], [6.82, 7.26, 7.25], [9.34, 2.65, 7.69], [6.48, 9.29, 5.08], [4.4, 9.41, 2.56], [3.96, 0.24, 5.17], [9.12, 7.95, 5.43], [0.2, 3.3, 3.46], [9.35, 7.99, 8.31], [5.14, 4.56, 9.52], [1.41, 8.88, 9.66], [5.36, 2.11, 1.1], [4.02, 5.68, 5.22], [2.38, 5.83, 9.92], [6.82, 1.58, 6.25], [8.22, 5.25, 8.43], [7.14, 3.67, 4.29], [4.94, 4.48, 2.68], [0.37, 5.03, 8.13], [4.44, 2.99, 5.38], [9.06, 4.96, 5.92], [3.17, 2.54, 3.19], [6.87, 6.16, 4.44], [0.71, 9.37, 6.76], [6.9, 10.19, 1.45], [3.27, 4.68, 7.55], [1.22, 1.54, 1.38]], "O": [[3.04, 7.34, 1.37], [1.65, 9.39, 2.13], [6.15, 4.5, 6.74], [0.57, 0.64, 8.84], [7.26, 5.44, 1.82], [4.77, 1.86, 8.98], [7.49, 7.12, 10.02], [0.96, 4.5, 1.13], [2.69, 7.85, 4.02], [9.28, 9.78, 3.01], [7.03, 3.04, 9.79], [0.98, 2.98, 9.55], [9.19, 1.68, 10.17], [10.21, 6.43, 3.54], [4.22, 7.11, 8.87], [10.3, 6.8, 0.1], [2.3, 5.29, 2.99], [9.26, 4.24, 0.17], [3.79, 8.13, 6.37], [1.27, 3.59, 6.08], [8.25, 7.84, 2.03], [5.8, 7.62, 1.29], [4.61, 9.54, 10.32]], "Si": [[3.28, 1.72, 4.77], [3.74, 5.42, 9.02], [1.47, 2.03, 2.99], [3.85, 9.85, 6.59], [8.4, 2.93, 0.35], [6.76, 10.28, 6.45], [5.42, 9.22, 1.23], [7.41, 4.93, 5.49], [8.0, 6.94, 8.45], [4.45, 4.46, 6.32], [10.24, 1.99, 9.0], [8.56, 1.52, 6.56], [5.29, 2.91, 10.05], [9.39, 4.43, 7.54], [6.09, 2.34, 4.9], [0.41, 2.61, 5.11], [1.41, 9.88, 8.15], [9.59, 8.98, 6.84], [2.92, 7.0, 5.37], [2.94, 8.54, 2.57], [10.21, 8.22, 9.82], [6.62, 1.36, 2.01], [8.51, 9.51, 1.6], [1.62, 4.94, 7.01], [6.46, 5.02, 3.19], [4.27, 3.06, 1.95], [7.23, 6.9, 1.1], [1.65, 2.98, 0.54]]}}, "density": {"method": "The volume that VASP's r²SCAN+rVV10 gave after the learned potential's quench.", "known_error": "It was 4% from the measured density (root mean square) in 45 oxide glasses and dense films.", "g_per_cm3": 2.94}, "thermal_conductivity": {"method": "Calculated by the harmonic theory of Allen and Feldman, in r²SCAN+rVV10 without spin, by our plane-wave PAW DFT code. That relaxed the cell's atoms again at its volume, to 0.003 eV/Å, and found its force constants by perturbation theory, at 500 eV and Γ. They were interpolated to 4×4×4 wavevectors, with the long-ranged forces of the Born charges. A mode's diffusivity sums its couplings to the others by the heat flux, and we gave that sum's delta function a Gaussian's standard deviation of 1.7 meV, which is four spacings of the lower half of the modes. The modes have Bose–Einstein statistics, and the structure is frozen at every temperature. Anharmonicity, the long free paths of sound waves, any electrons' heat and a film's interfaces are left out.", "known_error": "It usually reads low, and it failed its check on films. For about 55 bulk oxide glasses at room temperature, it gave a median 0.8 of the measured value, and 0.65 to 1.1 for eight in ten. About a quarter of those were measured as diffusivities, which we multiplied by our own heat capacities. For 19 oxide and nitride films the median was 0.8 too, but that range was 0.5 to 1.6, and it predicted the changes between one laboratory's films no better than assuming none. In–Zn and In–Ga–Zn oxides read 0.45 to 0.75, and no oxide of Hf or Zr could be checked. Other temperatures are nearly unchecked, and the cold values can be much lower still, as Si₃N₄'s was at 100 K.", "cautions": ["Some of these results are doubtful; see the notes after them."], "at_300_k_w_per_m_k": 1.33, "along_x_y_and_z_at_300_k_w_per_m_k": [1.43, 1.22, 1.34], "by_temperature_w_per_m_k": {"100 K": 0.502, "150 K": 0.803, "200 K": 1.03, "250 K": 1.2, "300 K": 1.33, "400 K": 1.5, "500 K": 1.6, "600 K": 1.67}, "notes_on_the_results": {"cautions": ["In this cell, halving or doubling the Gaussian changes the value at 100 K by 11%."]}}, "dielectric_response": {"method": "Perturbation theory in r²SCAN+rVV10 by our DFT code, on a shifted 2×2×2 mesh, with the ions' part from the harmonic modes at Γ. One soft mode can dominate that part in a cell.", "known_error": "These weren't themselves checked against measurements. In 356 oxide cells both constants were a median 2% above those of a method in VASP, whose static constant erred by about 25% against measured oxides. That one was 1.6 to 1.8 times too high for five of nine films with much La or Zr, and only 0.4 to 0.6 of the four highest measured constants, those of Nb₂O₅, SrTa₂O₆, LaLuO₃ and a bismuth borate.", "electronic_dielectric_constant": 3.47, "static_dielectric_constant": 8.01, "mean_born_charges_e": {"Al": 2.77, "N": -2.3, "O": -1.98, "Si": 3.2}}, "run_times": ["r²SCAN+rVV10 relaxation, perturbation theory with a field and Allen–Feldman sums in our DFT code (101 atoms): 341 s on 16 vCPUs (AMD EPYC)."]}